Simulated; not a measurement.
{"material": "amorphous Si₈₂Al₁₈ oxynitride with 23% N", "family": "silicate glasses and oxynitrides", "design": {"base": "Si", "second": "Al", "second_percent": 18, "third": null, "third_percent": 0, "fourth": null, "fourth_percent": 0, "nitrogen": 23}, "nominal_atomic_percent": {"Al": 6.63, "N": 14.52, "O": 48.62, "Si": 30.22}, "method": "One cell of this glass, which learned potentials quenched from the melt and DFT then relaxed. One cell's values scatter about the glass's. Springs kept the hot anions from pairing. So fast a quench leaves more disorder than a real glass has, and the composition may really crystallise or unmix. VASP then calculated the cells in r²SCAN+rVV10 at one k-point, without spin. A cell counts as relaxed if no force is over 0.15 eV/Å. A learned potential proposes how the ions follow a strain or a field, and directions in which it slides are pinned. That can leave one cell's modulus a fifth too high. The moduli are Voigt's averages, an upper bound. Neighbours are counted within 1.32 times the cation's usual distance to its three nearest anions, and their means are over the cations. The mean bond length averages each kind of bond's median. The formation energy is from the elements' crystals and molecules, whose runs had their own cutoff and k-meshes, with no correction. The electrons' responses are plain r²SCAN's. The spectrum is of independent electrons on a finer mesh, with the empty bands raised by HSE06's shift. Tauc's line is fitted where α is 30,000 to 200,000 per cm, and no gap is given where it ends well below the cells' lowest transitions. The index is at 633 nm, from ε∞ in a finite field, with that spectrum's dispersion.", "check_against_measurements": {"summary": "Against measurements on dense films and bulk glasses of oxides and oxynitrides, this method's mean error, and its root-mean-square error in a change, were: density 1% low and 5% (45 cases); Young's modulus 18% low and 21% (29 cases); index 1% high and 3% (34 cases); dielectric constant κ 3% low and 37% (76 cases); Tauc gap 13% low and 23% (31 cases, and 1 with no value). Over amorphous materials of all sorts, they were 1% high and 2% for 50 bond lengths, and 1% high and 13% for 53 coordination numbers. No formation energy or thermal conductivity was compared.", "properties": {"density": {"bar": "met", "least_change_taken_as_resolved": "12%"}, "Young's modulus": {"bar": "missed, with an error in a change of 21% (23% among films), against a bar of 11% and 64% for predicting no change", "least_change_taken_as_resolved": "26%"}, "refractive index": {"bar": "missed, with an error in a change of 4.1% among films, against a bar of 3.5% and 19% for predicting no change", "least_change_taken_as_resolved": "7%"}, "dielectric constant κ": {"bar": "missed, with an error in a change of 37% (45% among films), against a bar of 15% and 90% for predicting no change", "least_change_taken_as_resolved": "57%"}, "Tauc gap": {"bar": "missed, with an error in a change of 23%, against a bar of 9% and 39% for predicting no change", "least_change_taken_as_resolved": "26%"}, "mean bond length": {"bar": "missed, with an error in a change of 2.7% among films, against a bar of 2% and 22% for predicting no change", "least_change_taken_as_resolved": "4%"}, "mean coordination number": {"bar": "missed, with an error in a change of 13% (15% among films), against a bar of 10% and 69% for predicting no change", "least_change_taken_as_resolved": "17%"}}}, "atoms_in_the_cell": {"Al": 7, "N": 15, "O": 50, "Si": 31}, "density_g_per_cm3": 2.606, "youngs_modulus_gpa": 121.104, "mean_coordination": 3.974, "mean_bond_length_angstrom": 1.679, "formation_energy_ev_per_atom": -2.487, "static_dielectric_constant": 5.501, "refractive_index": 1.639, "tauc_gap_ev": 6.003, "bulk_modulus_gpa": 84.138, "shear_modulus_gpa": 48.053, "electronic_dielectric_constant": 2.643, "hse06_gap_between_levels_at_gamma_ev": 4.921, "failures": [], "structure_from_the_learned_potential": {"cubic_cell_side_angstrom": 10.98, "positions_angstrom": {"Al": [[2.401, 9.773, 1.588], [7.139, 7.026, 2.549], [0.579, 0.76, 6.809], [7.493, 3.626, 9.69], [7.253, 1.25, 2.778], [3.861, 4.546, 6.91], [1.337, 3.416, 8.137]], "N": [[7.632, 1.727, 9.626], [0.225, 2.508, 7.159], [3.18, 6.971, 2.826], [1.766, 0.902, 5.081], [5.913, 6.221, 3.722], [7.586, 10.221, 8.114], [8.508, 9.196, 5.641], [4.593, 5.873, 1.145], [1.629, 10.229, 7.075], [0.704, 10.184, 1.056], [3.986, 1.089, 10.789], [3.394, 3.97, 10.364], [2.408, 5.17, 7.886], [1.718, 6.727, 5.285], [5.108, 5.794, 6.659]], "O": [[2.307, 2.177, 8.851], [10.472, 2.3, 4.623], [10.33, 7.795, 1.623], [7.49, 2.0, 4.311], [5.746, 0.949, 1.994], [6.218, 3.982, 10.869], [5.319, 0.511, 8.549], [0.337, 6.84, 7.569], [8.173, 7.971, 3.689], [8.163, 1.949, 1.458], [6.576, 8.368, 1.608], [2.731, 7.874, 7.705], [1.805, 3.094, 3.568], [0.741, 8.821, 9.191], [6.928, 1.728, 6.938], [7.655, 8.341, 10.291], [3.273, 8.579, 0.725], [6.675, 7.474, 8.082], [2.321, 6.436, 10.748], [1.504, 1.889, 0.301], [3.25, 9.947, 9.252], [9.969, 0.09, 6.916], [4.931, 5.893, 9.448], [6.355, 3.969, 5.409], [3.266, 0.095, 2.251], [7.567, 6.373, 5.766], [3.911, 4.565, 3.659], [10.032, 7.047, 5.339], [10.956, 5.86, 3.278], [9.257, 8.475, 8.105], [5.524, 9.831, 10.593], [0.242, 1.302, 2.465], [10.04, 9.792, 3.361], [4.16, 2.069, 4.189], [8.749, 3.436, 6.2], [0.782, 4.514, 9.62], [10.036, 1.058, 10.927], [8.453, 5.992, 2.057], [10.1, 6.649, 9.797], [3.763, 2.682, 1.759], [3.36, 2.982, 6.449], [9.137, 4.144, 9.976], [10.699, 5.249, 0.876], [7.91, 10.561, 0.462], [0.059, 4.66, 5.684], [3.964, 0.249, 6.066], [7.527, 10.587, 3.337], [3.024, 9.05, 4.881], [6.996, 4.738, 8.379], [1.409, 8.747, 3.013]], "Si": [[1.867, 6.677, 7.048], [3.395, 1.662, 5.526], [8.907, 9.949, 7.078], [10.96, 9.163, 2.186], [6.874, 9.332, 0.377], [0.359, 0.884, 0.886], [8.527, 7.531, 5.263], [2.359, 7.805, 4.046], [3.386, 3.125, 3.238], [10.311, 3.223, 5.952], [8.393, 1.123, 0.105], [4.283, 1.118, 1.504], [7.581, 8.618, 8.739], [4.525, 10.82, 9.78], [6.2, 5.577, 5.305], [2.112, 9.261, 8.364], [2.36, 5.169, 9.739], [0.18, 6.01, 4.853], [4.895, 4.832, 10.765], [10.314, 5.101, 10.31], [2.823, 2.276, 10.377], [8.543, 9.621, 3.955], [10.03, 6.22, 1.976], [10.64, 7.71, 8.739], [6.9, 0.866, 8.341], [4.498, 5.861, 2.886], [0.817, 1.831, 3.848], [3.287, 7.025, 1.036], [5.991, 5.968, 8.172], [7.372, 2.722, 5.699], [2.601, 10.377, 5.707]]}}, "structure_relaxed_by_dft": {"cubic_cell_side_angstrom": 10.966, "positions_angstrom": {"Al": [[2.4, 9.77, 1.593], [7.132, 7.013, 2.546], [0.579, 0.761, 6.803], [7.48, 3.618, 9.672], [7.245, 1.256, 2.768], [3.874, 4.537, 6.892], [1.346, 3.408, 8.112]], "N": [[7.616, 1.726, 9.613], [0.211, 2.502, 7.157], [3.184, 6.97, 2.817], [1.77, 0.899, 5.073], [5.913, 6.207, 3.719], [7.583, 10.211, 8.117], [8.475, 9.184, 5.634], [4.591, 5.869, 1.141], [1.628, 10.215, 7.069], [0.702, 10.167, 1.045], [3.988, 1.092, 10.782], [3.391, 3.964, 10.354], [2.417, 5.159, 7.871], [1.724, 6.716, 5.281], [5.099, 5.816, 6.652]], "O": [[2.312, 2.167, 8.835], [10.452, 2.294, 4.62], [10.313, 7.778, 1.614], [7.467, 2.008, 4.298], [5.739, 0.946, 1.991], [6.215, 3.971, 10.857], [5.304, 0.517, 8.532], [0.345, 6.819, 7.57], [8.165, 7.953, 3.684], [8.146, 1.971, 1.451], [6.562, 8.357, 1.614], [2.735, 7.864, 7.707], [1.797, 3.086, 3.558], [0.736, 8.805, 9.19], [6.919, 1.72, 6.925], [7.668, 8.326, 10.293], [3.278, 8.586, 0.724], [6.68, 7.461, 8.084], [2.321, 6.433, 10.73], [1.502, 1.884, 0.306], [3.235, 9.945, 9.254], [9.964, 0.075, 6.886], [4.915, 5.884, 9.436], [6.312, 3.958, 5.421], [3.246, 0.118, 2.26], [7.583, 6.338, 5.756], [3.889, 4.576, 3.671], [10.04, 7.073, 5.341], [10.938, 5.858, 3.277], [9.248, 8.461, 8.092], [5.529, 9.812, 10.559], [0.231, 1.287, 2.466], [10.035, 9.765, 3.364], [4.16, 2.073, 4.181], [8.724, 3.444, 6.181], [0.784, 4.512, 9.595], [10.018, 1.062, 10.913], [8.438, 5.971, 2.045], [10.076, 6.632, 9.785], [3.771, 2.703, 1.759], [3.355, 2.974, 6.449], [9.123, 4.128, 9.958], [10.698, 5.227, 0.874], [7.901, 10.555, 0.468], [0.046, 4.657, 5.678], [3.972, 0.245, 6.055], [7.537, 10.581, 3.31], [3.022, 9.04, 4.872], [6.969, 4.718, 8.361], [1.408, 8.732, 2.998]], "Si": [[1.875, 6.665, 7.042], [3.396, 1.659, 5.518], [8.887, 9.939, 7.064], [10.946, 9.147, 2.175], [6.869, 9.32, 0.382], [0.356, 0.875, 0.883], [8.522, 7.518, 5.263], [2.358, 7.796, 4.038], [3.378, 3.134, 3.239], [10.289, 3.217, 5.951], [8.376, 1.134, 0.1], [4.274, 1.13, 1.509], [7.578, 8.609, 8.741], [4.517, 10.81, 9.768], [6.192, 5.574, 5.305], [2.105, 9.25, 8.36], [2.366, 5.165, 9.722], [0.183, 6.01, 4.854], [4.891, 4.82, 10.756], [10.305, 5.083, 10.293], [2.818, 2.274, 10.364], [8.53, 9.604, 3.948], [10.017, 6.202, 1.969], [10.623, 7.694, 8.731], [6.887, 0.866, 8.332], [4.495, 5.857, 2.883], [0.81, 1.821, 3.845], [3.29, 7.027, 1.029], [5.978, 5.965, 8.161], [7.349, 2.722, 5.691], [2.603, 10.359, 5.708]]}}, "run_times": ["melt and quench on the learned potential PET-MAD-S 1.6 (with VASP's single points, to correct its pressure), 6 runs (98 to 103 atoms): 5,255 to 7,282 s each on 4 vCPUs (AMD EPYC, Intel Xeon).", "r²SCAN+rVV10 relaxation in VASP, 6 runs (98 to 103 atoms): 267 to 547 s each on 16 vCPUs (AMD EPYC, Intel Xeon).", "r²SCAN response to a field in VASP, 4 runs (98 to 103 atoms): 703 to 1,832 s each on 16 vCPUs (AMD EPYC, Intel Xeon).", "r²SCAN response to a field in VASP (again, by damped steps, as the Born charges had missed their sum rule) (103 atoms): 1,991 s on 16 vCPUs (AMD EPYC).", "r²SCAN+rVV10 force constants in VASP, 4 runs (98 to 103 atoms): 446 to 771 s each on 16 vCPUs (AMD EPYC).", "r²SCAN+rVV10 elastic constants in VASP, 6 runs (98 to 103 atoms): 616 to 1,513 s each on 16 vCPUs (AMD EPYC, Intel Xeon).", "HSE06 levels in VASP, 4 runs (98 to 103 atoms): 114 to 153 s each on 16 vCPUs (AMD EPYC, Intel Xeon).", "r²SCAN optical spectrum in VASP, 4 runs (98 to 103 atoms): 319 to 822 s each on 16 vCPUs (AMD EPYC, Intel Xeon)."]}